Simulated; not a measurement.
{"formula": "MnNb2S6", "space_group": "C2/m", "property": "phonon spectrum", "method": {"name": "harmonic phonons by finite displacements in r²SCAN+rVV10", "program": "The DFT code for the forces and phonopy 4.13 for the interpolation, with our own scripts for the force constants and sums", "known_error": "In our tests of r²SCAN on magnetic insulators, mostly with a U, the highest optical frequency at Γ, without any longitudinal shift, was typically 1% from the measured one and at worst 35% (17 crystals), and the entropy, which lacks the spins' part, up to 22% too low (4)."}, "notes": ["The force constants are from frozen waves at 8 distinct wavevectors, on a superlattice that is at least 6 Å across. The softest waves were calculated again with more k-points.", "Its magnetic state has less symmetry than its space group, as has any distortion that comes with it, which can split modes, and where it makes two kinds of one named point, the softer is listed.", "The band gap in r²SCAN+rVV10 is too small for Born charges, so the LO–TO splitting is left out near Γ, and the top of each band of modes may be too low. So may the highest frequency, and any gap between the bands may be too wide or not be real.", "The sums over the modes are given whether or not the crystal survives to each temperature, and leave out anharmonicity, thermal expansion and the spins' part.", "An instability between the calculated wavevectors could be missed, as could a weak one to a uniform strain.", "The Debye temperature is that of a Debye spectrum with the same mean frequency, and can lie far from the usual one, which rests on the sound waves.", "The dispersion's lines are in the reciprocal axes of the conventional cell, and run from Γ up to the wave that doubles the primitive cell. A point with * is interpolated, which is least sure for the lowest branches, and can make a real mode imaginary. On a superlattice under 10 Å across, a low mode with * can be off by half or more, as one was in our test of HfVGe. The moments make some equivalent directions unlike. Each line is only one of those, and its indices don't say which. Here the interpolation may well make the lowest modes too soft. Without the LO–TO splitting, its longitudinal modes may be too low at ζ = 0, and any interpolated point is less sure.", "Wavevectors q are in the reciprocal axes of the conventional cell.", "The remaining notes are on the crystal's structure and ground state.", "r²SCAN+rVV10 can choose the wrong magnetic order, or give one to a crystal that really has none."], "caution": "Some of these results are doubtful; see the notes after them.", "structure": {"cell": {"a": 12.068, "b": 3.291, "c": 9.931, "beta": 117.37}, "sites": [["Mn", "2a", 0, 0, 0], ["Nb", "4i", 0.3208, 0, 0.7106], ["S", "4i", 0.0063, 0, 0.2331], ["S", "4i", 0.2121, 0, 0.1227], ["S", "4i", 0.3367, 0, 0.458]], "relaxed_in": "r²SCAN+rVV10", "starting_structure": "a calculated one from the Alexandria database"}, "values": {"has_imaginary_modes": false, "highest_frequency_cm-1": 422, "optical_frequencies_at_gamma_cm-1": [90, 107, 116, 139, 154, 174, 193, 195, 224, 233, 254, 257, 273, 284, 289, 318, 321, 329, 361, 376, 377, 386, 400, 417], "frequencies_at_zone_boundary_cm-1": {"q = (1, 0, 1/2)": [31, 34, 56, 86, 107, 113, 143, 154, 166, 191, 195, 225, 238, 253, 253, 275, 283, 287, 318, 322, 333, 357, 374, 378, 379, 399, 422], "q = (0, 0, 1/2)": [38, 49, 52, 67, 104, 123, 146, 153, 175, 180, 197, 225, 228, 245, 274, 275, 277, 286, 316, 318, 340, 367, 376, 381, 386, 400, 414], "q = (1, 0, 0)": [46, 53, 61, 78, 103, 124, 146, 150, 170, 179, 200, 224, 228, 248, 273, 273, 277, 284, 316, 318, 339, 366, 372, 377, 384, 398, 420], "q = (1/2, 1/2, 0)": [68, 119, 138, 139, 156, 165, 175, 213, 218, 246, 250, 269, 279, 282, 293, 293, 304, 309, 312, 317, 334, 334, 350, 353, 376, 386, 400], "q = (1/2, 1/2, 1/2)": [68, 119, 137, 137, 159, 164, 174, 216, 216, 248, 248, 269, 278, 280, 294, 296, 303, 309, 312, 318, 332, 336, 350, 352, 376, 387, 399]}, "dispersion_cm-1": {"(ζ, 0, 0)": {"ζ = 0": [0, 0, 0, 90, 107, 116, 139, 154, 174, 193, 195, 224, 233, 254, 257, 273, 284, 289, 318, 321, 329, 361, 376, 377, 387, 400, 417], "ζ = 1/2*": [29, 36, 61, 78, 86, 139, 143, 157, 159, 188, 198, 224, 230, 250, 261, 275, 284, 286, 316, 318, 336, 362, 376, 378, 382, 399, 419], "ζ = 1": [46, 53, 61, 78, 103, 124, 146, 150, 170, 179, 200, 224, 228, 248, 273, 273, 277, 284, 316, 318, 339, 366, 372, 377, 384, 398, 420]}, "(0, ζ, 0)": {"ζ = 0": [0, 0, 0, 90, 107, 116, 139, 154, 174, 193, 195, 224, 233, 254, 257, 273, 284, 289, 318, 321, 329, 361, 376, 377, 387, 400, 417], "ζ = 1/2*": [68, 119, 133, 144, 156, 167, 174, 215, 215, 247, 249, 271, 277, 281, 291, 296, 304, 308, 310, 319, 332, 337, 350, 352, 377, 387, 399], "ζ = 1": [46, 53, 61, 78, 103, 124, 146, 150, 170, 179, 200, 224, 228, 248, 273, 273, 277, 284, 316, 318, 339, 366, 372, 377, 384, 398, 420]}, "(0, 0, ζ)": {"ζ = 0": [0, 0, 0, 90, 107, 116, 139, 154, 174, 193, 195, 224, 233, 254, 257, 273, 284, 289, 318, 321, 329, 361, 376, 377, 387, 400, 417], "ζ = 1/4*": [19, 29, 59, 78, 81, 139, 143, 157, 161, 189, 196, 224, 230, 249, 262, 275, 285, 287, 314, 320, 336, 364, 376, 379, 386, 400, 416], "ζ = 1/2": [38, 49, 52, 67, 104, 123, 146, 153, 175, 180, 197, 225, 228, 245, 274, 275, 277, 286, 316, 318, 340, 367, 376, 381, 386, 400, 414]}}, "density_of_states": {"bin_width_cm-1": 25, "percent_of_modes": [0, 2, 3, 4, 5, 6, 6, 6, 5, 8, 8, 12, 11, 6, 8, 10, 2]}, "mean_frequency_cm-1": 250, "mean_frequency_by_element_cm-1": {"Mn": 205, "Nb": 202, "S": 274}, "debye_temperature_of_the_mean_frequency_K": 480, "widest_gap_cm-1": 0, "zero_point_energy_meV_per_atom": 46.6, "vibrational_free_energy_meV_per_atom": {"50 K": 46, "100 K": 44, "200 K": 32, "298 K": 11, "600 K": -94, "1000 K": -292}, "vibrational_entropy_J_per_K_mol_atoms": {"50 K": 1.8, "100 K": 6.3, "200 K": 16.6, "298 K": 24.8, "600 K": 41.0, "1000 K": 53.4}, "isochoric_heat_capacity_J_per_K_mol_atoms": {"50 K": 3.6, "100 K": 10.4, "200 K": 18.8, "298 K": 21.8, "600 K": 24.1, "1000 K": 24.6}, "isochoric_specific_heat_at_298_K_J_per_g_K": 0.453, "mean_on_site_force_constant_N_per_m": {"Mn": 185, "Nb": 277, "S": 156}, "rms_displacement_along_one_axis_at_298_K_Å": null, "rms_displacement_along_one_axis_at_0_K_Å": null, "rms_displacement_by_axis_at_298_K_Å": null}, "ground_state": {"method": "r²SCAN+rVV10", "program": "dft", "energy_above_hull_meV_per_atom": 77, "magnetic_order": "antiferromagnetic"}, "notes_on_the_results": {"notes": ["With so small a gap the electrons are smeared by 0.15 eV, as a metal's are, which can put some of them across it.", "No mode is imaginary at the wavevectors that were calculated. Between them the interpolation dips to 6i cm⁻¹ in a few modes, which is probably its own error.", "The zone's boundary is listed only where a wave doubles the cell. The softest mode there has 44% of its kinetic energy on S, 43% on Nb and 13% on Mn, and moves the atoms mostly along b.", "The spectrum has no gap wider than 6 cm⁻¹.", "The displacements are unsettled and may be far off, and the sums at 50 to 200 K are less sure than the rest, since they rest on the longest waves, which the interpolation makes too soft.", "The forces are those of its calculated antiferromagnetic order at 0 K.", "The remaining notes are on the crystal's structure and ground state.", "Calculated moments can open a gap as narrow as this crystal's in one that is really a metal, as r²SCAN's do in TaSe₂, though a real gap may also be wider."]}, "run_times": {"this_property": ["r²SCAN+rVV10 single point, 167 runs (spin-polarised): from 31 s (18 atoms, 224 k-points) to 7.0 min (36 atoms, 256 k-points) on 16 vCPUs (AMD EPYC), summing to 6.1 h.", "phonopy, phonon spectrum and thermal properties from given force constants (9 atoms): 2 s on 4 vCPUs (AMD EPYC).", "phonopy, phonon density of states from given force constants (9 atoms): 2 s on 4 vCPUs (AMD EPYC).", "phonopy, phonon dispersion from given force constants (9 atoms): 1 s on 4 vCPUs (AMD EPYC).", "Together these used 98 vCPU-hours."]}}